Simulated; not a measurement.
{"property": "hyperfine couplings of a paramagnetic defect, as ESR and ENDOR would see them", "host": "wurtzite GaN", "formula": "GaN", "defect": "Fe on a site of Ga next to a vacancy of N", "symbol": "Fe_Ga–v_N", "charge": 3, "spin_S": "5/2", "method": "Every coupling is calculated by DFT, and not measured, in the plane-wave PAW program VASP 6.6.1 (a patched build), with the tensors as in Szász, Hornos, Marsman and Gali (Phys. Rev. B 88, 075202). Each is under its method's name: the screened hybrid HSE06; DD-PBE0, an unscreened hybrid with a share of 1/ε∞ = 0.184 of exact exchange (with ε∞ from r²SCAN in our DFT code); the meta-GGA r²SCAN; or the GGA PBEsol. With less exact exchange a trapped carrier tends to spread further. The cell has 156 sites, on r²SCAN's lattice from our DFT code, with the Γ point alone, a cutoff of 405 eV and the PAW files Fe_pv, Ga_d_GW and N. The starting structure and the spin came from an earlier search over sites, shapes and spins, in r²SCAN and HSE06 in our DFT code. HSE06 relaxed it at that spin, aiming at forces under 0.05 eV/Å. Each method was then made self-consistent at that one structure and spin, from HSE06's orbitals. To show the one k-point's error, which is probably smaller in the hybrids, PBEsol was also run on a 2×2×2 Monkhorst–Pack mesh. The contact term includes VASP's perturbative term for the core's polarisation at Fe and N, which VASP finds with a GGA's potential in every method. It leaves out the frozen core's polarisation at Ga. No zero-field splitting is given, since this method can't give one for spins on heavier atoms or on separate anions. The calculation is scalar-relativistic, with no spin–orbit coupling, and so has no g shift and no orbital term. It has no vibrations either. Nuclear spins, moments and abundances are from EasySpin's table, after Stone (IAEA INDC(NDS)-0658 and 0650).", "lab_check": "For transition-metal guests' own nuclei, the method missed its check against 28 measured couplings: HSE06's median error in a coupling's size was 39%, with 8 within 30%. DD-PBE0's was 39%, r²SCAN's 51% and PBEsol's 48%. Even the 16 d³ and d⁵ ions of V to Fe, which have little orbital moment, were all too small in size in HSE06, by 30 to 57%. The 5 d⁷ and d⁸ ions of Co, Ni and Cu, whose orbital term is left out, were all too large, by 15 to 216%. For nuclei other than transition-metal guests' own, the method passed its check against 73 measured couplings of 45 centres: HSE06's median error in a coupling's size was 7%, with 65 within 30%. DD-PBE0's was 7%, r²SCAN's 10% and PBEsol's 19%. HSE06's median error in 16 measured quadrupole couplings' sizes was 8%, and 58 of 71 centres had the point group of their source's model. Signs weren't checked, and many of the measured values were read from abstracts or from others' tables. Another 8 measured centres have no finished calculation.", "known_error": "In tests in HSE06 on a few centres, the largest coupling of the atom with the most spin changed by up to 7% in a cell twice as large (5 centres, in SiC, AlN, Si₃N₄ and HfO₂), by up to 3% with a higher cutoff and finer grids (9 centres), and by under 1% when relaxed further (10). In the first two of those tests, weaker couplings changed by up to 11% and 6%. All of those were at the Γ point. For five more centres in smaller cells of InGaZnO₄, In₂O₃ and ZnO, three of them at a mean-value point, the higher cutoff and finer grids changed none by over 4%. In narrower gaps the spin reaches further, and the errors are larger: for Se⁺ in Si, in PBEsol, 512 sites on a mesh changed the nearest Si's coupling by about 20%, and a weaker one by over a factor of two. Each PAW file was tested on a few small radicals or free ions, against all-electron X2C in PySCF in the same functional, with the coupling's operator by our own code. Each isotope below has VASP's error in a for the worst test with s-like spin, and for the worst with pure p or d spin, whose a comes from polarisation alone, where there was such a test. Those errors are percentages of the all-electron HSE06 value, and a positive one lies on the side away from zero. With p or d spin, much of r²SCAN's and PBEsol's difference from HSE06 in a is this error in the core's treatment, so b and the atoms' spins compare the functionals more fairly. The field gradients weren't tested in that way. Quadrupole couplings of B, Zn, Ga, Ge and In may be somewhat off. Searching 61 defects again, with three times the random moves, found a lower state at 7 of their 183 stable charges (4%).", "definitions": "Couplings are for H = S·A·I, with the state's whole spin S, and include the sign of the isotope's magnetic moment. The isotropic part a is the contact term. The axial part b is half of the dipolar principal value of largest size, so an axial tensor has a + 2b along its axis and a − b across it. At g = 2, 28.0 MHz splits a line by 1 mT. Vzz is the electric field gradient's principal value of largest size, and η is |Vxx − Vyy|/|Vzz|. In the methods other than HSE06, b and Vzz are from the principal values whose axes lie nearest to HSE06's. An atom's spin is the net spin, in electrons, of all the space that is nearer to it than to any other atom, so a vacancy's is shared among its neighbours. The parts by angular momentum are those within its PAW sphere, which misses much of a diffuse orbital and can take in some of a neighbour's. Places are in Å from the defect's middle. They and the axes are in the Cartesian frame of the primitive cell below. A small v is a vacancy.", "notes": ["Spin lies in the d shell of Fe. Except in high-spin d⁵ and octahedral d³, the missing orbital term can change its couplings by up to a factor of three, or even their sign."], "structure_in_HSE06": {"in_words": "One Fe lies 0.76 Å from a 4-fold site of Ga, with 4 N at 1.90 to 2.33 Å and 3 Ga at 2.71 Å. A 4-fold site of N is empty, 2.71 Å from the Fe.", "atoms_as_element_x_y_z_spin": ["Fe 0.00 0.00 -1.35 4.08", "N -1.64 -0.95 -1.25 0.19", "N 0.00 1.90 -1.25 0.19", "N 1.64 -0.95 -1.25 0.19", "N 0.00 0.00 -3.68 0.12", "Ga 0.00 2.23 2.12 0.00", "Ga 1.94 -1.12 2.12 0.00", "Ga -1.94 -1.12 2.12 0.00", "Ga -1.68 -0.97 -3.25 0.00", "Ga 1.68 -0.97 -3.25 0.00", "Ga 0.00 1.94 -3.25 0.00"]}, "spin_on_all_atoms_by_element": {"HSE06": {"Fe": 4.08, "Ga": 0.1, "N": 0.82}, "DD-PBE0": {"Fe": 4.0, "Ga": 0.12, "N": 0.88}, "r²SCAN": {"Fe": 3.92, "Ga": 0.12, "N": 0.95}, "PBEsol": {"Fe": 3.74, "Ga": 0.18, "N": 1.07}, "PBEsol on the mesh": {"Fe": 3.75, "Ga": 0.18, "N": 1.07}}, "isotopes": {"⁵⁷Fe": {"I": "1/2", "γ/2π_MHz/T": 1.379, "natural_abundance_percent": 2.119, "tests_on_radicals": {"with pure d spin": {"all_electron_a_in_HSE06_MHz": -40.0, "VASP's_error_percent": {"HSE06": -3, "r²SCAN": 23, "PBEsol": 2}}}}, "⁶⁹Ga": {"I": "3/2", "γ/2π_MHz/T": 10.248, "Q_barn": 0.171, "natural_abundance_percent": 60.108, "tests_on_radicals": {"with s-like spin": {"all_electron_a_in_HSE06_MHz": 1783, "VASP's_error_percent": {"HSE06": -1, "r²SCAN": -3, "PBEsol": 0}}, "with pure p spin": {"all_electron_a_in_HSE06_MHz": -310, "VASP's_error_percent": {"HSE06": 22, "r²SCAN": 31, "PBEsol": 5}}, "VASP's_error_in_b_in_HSE06_percent": -2}}, "¹⁴N": {"I": "1", "γ/2π_MHz/T": 3.078, "Q_barn": 0.02044, "natural_abundance_percent": 99.632, "tests_on_radicals": {"with s-like spin": {"all_electron_a_in_HSE06_MHz": 127, "VASP's_error_percent": {"HSE06": 2, "r²SCAN": 13, "PBEsol": 5}}, "with pure p spin": {"all_electron_a_in_HSE06_MHz": 26.2, "VASP's_error_percent": {"HSE06": 6, "r²SCAN": 67, "PBEsol": 22}}, "VASP's_error_in_b_in_HSE06_percent": 3}}}, "about_the_shells": "No symmetry was imposed on the runs. The approximate point group has those of the crystal's operations that keep the nearby atoms within 0.07 Å (0.2 Å in a flexible network, if its bonds match), and the main spins and their couplings within 15%, in HSE06 or on a mesh if one was run. Spins and tensors are averaged over it, since the supercell and its k-point often have less symmetry than the defect. Where they split like nuclei by more than that, the group found is too low. A shell is the nuclei of one element that lie about as far from the defect's middle and whose principal values match within about 5% of the largest, by symmetry or by chance. Its values are their mean, and its place, neighbours and axis are those of one of them. Only the defect's own atoms, those with the most spin and the most strongly coupled are given, and none that lies nearly as close to the defect's image in the next cell. The values are for one frozen structure, whose spin can be gathered on fewer atoms than ESR finds. A real centre that hops or tunnels between like distortions shows their average, and one on another of the host's sites may differ.", "approximate_point_group": "C3v", "shells": [{"nucleus": "⁵⁷Fe", "count": 1, "role": "the defect's own and the one with the most spin in HSE06", "place_Å": "0.00 0.00 -1.35", "neighbours": "4 N at 1.90 to 2.33 Å and 3 Ga at 2.71 Å", "spin_on_each_atom": {"HSE06": 4.077, "DD-PBE0": 4.003, "r²SCAN": 3.924, "PBEsol": 3.742, "PBEsol on the mesh": 3.746}, "spin_in_its_sphere_in_HSE06": {"s": 0.037, "p": 0.08, "d": 3.856}, "isotropic_a_MHz": {"HSE06": -4.54, "DD-PBE0": -3.42, "r²SCAN": 0.71, "PBEsol": 0.29, "PBEsol on the mesh": 0.17}, "core's_part_of_a_in_HSE06_MHz": -26.6, "axial_b_MHz": {"HSE06": -0.32, "DD-PBE0": -0.32, "r²SCAN": -0.43, "PBEsol": -0.34, "PBEsol on the mesh": -0.33}, "principal_values_in_HSE06_MHz": [-5.18, -4.22, -4.22], "axis_of_b_in_HSE06": "0.00 0.00 1.00"}, {"nucleus": "⁶⁹Ga", "count": 1, "place_Å": "0.00 0.00 -5.76", "from_the_nearest_atom_with_the_most_spin_Å": 4.41, "neighbours": "4 N at 1.93 to 2.08 Å", "spin_on_each_atom": {"HSE06": 0.018, "DD-PBE0": 0.019, "r²SCAN": 0.021, "PBEsol": 0.023, "PBEsol on the mesh": 0.023}, "spin_in_its_sphere_in_HSE06": {"s": 0.003, "p": 0.014, "d": 0.003}, "isotropic_a_MHz": {"HSE06": 9.09, "DD-PBE0": 9.69, "r²SCAN": 11.3, "PBEsol": 13.2, "PBEsol on the mesh": 14.2}, "axial_b_MHz": {"HSE06": 2.06, "DD-PBE0": 2.2, "r²SCAN": 2.37, "PBEsol": 2.52, "PBEsol on the mesh": 2.52}, "principal_values_in_HSE06_MHz": [13.2, 7.03, 7.03], "axis_of_b_in_HSE06": "0.00 0.00 1.00", "quadrupole_coupling_eQVzz/h_MHz": {"HSE06": 30.7, "DD-PBE0": 30.7, "r²SCAN": 30.1, "PBEsol": 29.8, "PBEsol on the mesh": 29.8}, "η_in_HSE06": 0.0}, {"nucleus": "⁶⁹Ga", "count": 6, "place_Å": "3.21 0.01 -0.62", "from_the_nearest_atom_with_the_most_spin_Å": 3.29, "neighbours": "4 N at 1.93 to 1.97 Å", "spin_on_each_atom": {"HSE06": 0.011, "DD-PBE0": 0.012, "r²SCAN": 0.013, "PBEsol": 0.016, "PBEsol on the mesh": 0.017}, "spin_in_its_sphere_in_HSE06": {"s": 0.003, "p": 0.006, "d": 0.005}, "isotropic_a_MHz": {"HSE06": 9.31, "DD-PBE0": 10.2, "r²SCAN": 11.3, "PBEsol": 14.5, "PBEsol on the mesh": 15.6}, "axial_b_MHz": {"HSE06": 1.32, "DD-PBE0": 1.39, "r²SCAN": 1.39, "PBEsol": 1.57, "PBEsol on the mesh": 1.55}, "principal_values_in_HSE06_MHz": [12.0, 8.25, 7.73], "axis_of_b_in_HSE06": "0.85 0.43 0.31", "quadrupole_coupling_eQVzz/h_MHz": {"HSE06": 9.25, "DD-PBE0": 9.13, "r²SCAN": 8.91, "PBEsol": 8.58, "PBEsol on the mesh": 8.64}, "η_in_HSE06": 0.91}, {"nucleus": "¹⁴N", "count": 1, "place_Å": "0.00 0.00 -3.68", "from_the_nearest_atom_with_the_most_spin_Å": 2.33, "neighbours": "4 Ga at 1.99 to 2.08 Å and 1 Fe at 2.33 Å", "spin_on_each_atom": {"HSE06": 0.119, "DD-PBE0": 0.126, "r²SCAN": 0.134, "PBEsol": 0.143, "PBEsol on the mesh": 0.142}, "spin_in_its_sphere_in_HSE06": {"s": 0.01, "p": 0.084}, "isotropic_a_MHz": {"HSE06": 5.27, "DD-PBE0": 5.35, "r²SCAN": 6.61, "PBEsol": 5.73, "PBEsol on the mesh": 5.48}, "core's_part_of_a_in_HSE06_MHz": -1.22, "axial_b_MHz": {"HSE06": 1.11, "DD-PBE0": 1.14, "r²SCAN": 1.21, "PBEsol": 1.16, "PBEsol on the mesh": 1.17}, "principal_values_in_HSE06_MHz": [7.48, 4.16, 4.16], "axis_of_b_in_HSE06": "0.00 0.00 1.00", "quadrupole_coupling_eQVzz/h_MHz": {"HSE06": 0.88, "DD-PBE0": 0.92, "r²SCAN": 0.97, "PBEsol": 1.01, "PBEsol on the mesh": 0.98}, "η_in_HSE06": 0.0}, {"nucleus": "¹⁴N", "count": 3, "place_Å": "1.64 -0.95 -1.25", "from_the_nearest_atom_with_the_most_spin_Å": 1.9, "neighbours": "1 Fe at 1.90 Å and 3 Ga at 1.94 to 2.00 Å", "spin_on_each_atom": {"HSE06": 0.194, "DD-PBE0": 0.205, "r²SCAN": 0.217, "PBEsol": 0.235, "PBEsol on the mesh": 0.234}, "spin_in_its_sphere_in_HSE06": {"s": 0.008, "p": 0.12}, "isotropic_a_MHz": {"HSE06": 3.73, "DD-PBE0": 3.54, "r²SCAN": 5.09, "PBEsol": 2.87, "PBEsol on the mesh": 3.0}, "core's_part_of_a_in_HSE06_MHz": -1.86, "axial_b_MHz": {"HSE06": 0.71, "DD-PBE0": 0.71, "r²SCAN": 0.72, "PBEsol": 0.67, "PBEsol on the mesh": 0.67}, "principal_values_in_HSE06_MHz": [5.15, 3.41, 2.63], "axis_of_b_in_HSE06": "0.84 -0.49 -0.23", "quadrupole_coupling_eQVzz/h_MHz": {"HSE06": -0.81, "DD-PBE0": -0.81, "r²SCAN": -0.82, "PBEsol": -0.83, "PBEsol on the mesh": -0.83}, "η_in_HSE06": 0.74}, {"nucleus": "⁶⁹Ga", "count": 3, "place_Å": "1.68 -0.97 -3.25", "from_the_nearest_atom_with_the_most_spin_Å": 2.71, "neighbours": "4 N at 1.91 to 2.00 Å and 1 Fe at 2.71 Å", "spin_on_each_atom": {"HSE06": 0.002, "DD-PBE0": 0.004, "r²SCAN": 0.004, "PBEsol": 0.011, "PBEsol on the mesh": 0.011}, "spin_in_its_sphere_in_HSE06": {"p": -0.002, "d": 0.006}, "isotropic_a_MHz": {"HSE06": 1.97, "DD-PBE0": 2.66, "r²SCAN": 2.33, "PBEsol": 6.0, "PBEsol on the mesh": 6.08}, "axial_b_MHz": {"HSE06": 0.94, "DD-PBE0": 1.02, "r²SCAN": 1.08, "PBEsol": 1.33, "PBEsol on the mesh": 1.34}, "principal_values_in_HSE06_MHz": [3.85, 1.47, 0.58], "axis_of_b_in_HSE06": "-0.23 0.13 0.96", "quadrupole_coupling_eQVzz/h_MHz": {"HSE06": 23.2, "DD-PBE0": 22.9, "r²SCAN": 22.5, "PBEsol": 21.8, "PBEsol on the mesh": 21.8}, "η_in_HSE06": 0.95}, {"nucleus": "⁶⁹Ga", "count": 3, "place_Å": "-3.20 1.85 2.01", "from_the_nearest_atom_with_the_most_spin_Å": 5.0, "neighbours": "4 N at 1.93 to 1.95 Å", "spin_on_each_atom": {"HSE06": 0.0, "DD-PBE0": 0.0, "r²SCAN": 0.001, "PBEsol": 0.001, "PBEsol on the mesh": 0.001}, "isotropic_a_MHz": {"HSE06": 0.41, "DD-PBE0": 0.41, "r²SCAN": 0.54, "PBEsol": 0.69, "PBEsol on the mesh": 0.85}, "axial_b_MHz": {"HSE06": 0.14, "DD-PBE0": 0.14, "r²SCAN": 0.14, "PBEsol": 0.14, "PBEsol on the mesh": 0.14}, "principal_values_in_HSE06_MHz": [0.7, 0.3, 0.23], "axis_of_b_in_HSE06": "-0.64 0.37 0.67", "quadrupole_coupling_eQVzz/h_MHz": {"HSE06": -8.28, "DD-PBE0": -8.19, "r²SCAN": -7.91, "PBEsol": -7.73, "PBEsol on the mesh": -7.66}, "η_in_HSE06": 0.75}, {"nucleus": "⁶⁹Ga", "count": 3, "place_Å": "-3.18 1.85 -3.19", "from_the_nearest_atom_with_the_most_spin_Å": 4.11, "neighbours": "4 N at 1.94 to 1.96 Å", "spin_on_each_atom": {"HSE06": 0.0, "DD-PBE0": 0.0, "r²SCAN": 0.0, "PBEsol": 0.0, "PBEsol on the mesh": 0.0}, "isotropic_a_MHz": {"HSE06": -0.42, "DD-PBE0": -0.52, "r²SCAN": -0.63, "PBEsol": -0.64, "PBEsol on the mesh": -0.62}, "axial_b_MHz": {"HSE06": 0.26, "DD-PBE0": 0.26, "r²SCAN": 0.26, "PBEsol": 0.26, "PBEsol on the mesh": 0.26}, "principal_values_in_HSE06_MHz": [-0.69, -0.67, 0.1], "axis_of_b_in_HSE06": "0.77 -0.44 0.46", "quadrupole_coupling_eQVzz/h_MHz": {"HSE06": 3.21, "DD-PBE0": 3.16, "r²SCAN": 3.13, "PBEsol": 2.94, "PBEsol on the mesh": 2.97}, "η_in_HSE06": 0.85}], "agreement_between_methods": {"about": "Each is against HSE06. The overlap is 1 − Σ|s − s′|/Σ(|s| + |s′|) over all atoms, and is 1 where their spins are the same. The counts and the mean are over the shells above that have a principal value of 5 MHz or more in HSE06, and the mean is of the changes' sizes, in the principal value whose axis lies nearest to that of HSE06's largest.", "DD-PBE0": {"overlap_of_the_atoms'_spins": 0.99, "shells_with_the_same_sign_of_a": "5 of 5", "same_strongest_shell": true, "mean_change_in_the_largest_principal_value_percent": 9}, "r²SCAN": {"overlap_of_the_atoms'_spins": 0.97, "shells_with_the_same_sign_of_a": "4 of 5", "same_strongest_shell": true, "mean_change_in_the_largest_principal_value_percent": 37}, "PBEsol": {"overlap_of_the_atoms'_spins": 0.93, "shells_with_the_same_sign_of_a": "4 of 5", "same_strongest_shell": true, "mean_change_in_the_largest_principal_value_percent": 41}}, "host_crystal": {"space_group": "P6_3mc", "primitive_cell_Å": ["3.1839 0.0000 0.0000", "-1.5920 2.7574 0.0000", "0.0000 0.0000 5.1846"], "supercell_matrix": [[3, -1, 1], [-2, -3, 2], [1, -2, -2]], "nearest_image_Å": 12.6}, "run_times": ["a rough start in PBEsol or PBEsol+U, an HSE06 relaxation, and the couplings in HSE06 and then in the three other methods, and in PBEsol on a mesh, in VASP (155 atoms): 7,210 s on 32 vCPUs (AMD EPYC)."]}